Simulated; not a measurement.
{"formula": "Lu2WO6", "space_group": "P2_12_12_1", "property": "Bader charges", "method": {"name": "r²SCAN, with Bader's analysis of the density", "program": "our DFT code", "known_error": "In our tests on over 100 crystals, our DFT code's and VASP's mean charges of an element differed by 0.01 e in the median, and by about 0.3 e at most, in perchlorates, where our DFT code's match a calculation with all the electrons."}, "notes": ["Sites are numbered by element in the order of the structure's list, and are given only where an element's atoms differ by 0.05 e or more.", "A Bader charge is not an oxidation state: in a salt it's usually smaller, and in an alloy it also counts how the atoms share the space.", "Our own script averages the atoms' charges, and gives any maximum of the density on a bond between two like atoms of a non-metal or metalloid to those atoms.", "The values leave out spin–orbit coupling.", "The remaining notes are on the crystal's structure and ground state.", "In a wide-gap oxide of Ti, V, Nb, Ta, Mo or W, the gap in r²SCAN is typically 0 to 15% below the measured edge of absorption, by our tests.", "With spin–orbit coupling a gap in r²SCAN is usually too narrow, so it needn't be nearer the real one than the gap without."], "caution": "The crystal's structure or ground state is in some doubt; see the notes after the results.", "values": {"mean_charges_e": {"Lu": 2.26, "W": 3.14, "O": -1.28}, "charges_of_unlike_sites_e": {"O1": -1.28, "O2": -1.26, "O3": -1.22, "O4": -1.24, "O5": -1.31, "O6": -1.35}, "mean_basin_volumes_Å3": {"Lu": 11.8, "W": 8.6, "O": 13.3}}, "structure": {"cell": {"a": 5.135, "b": 8.94, "c": 9.753}, "sites": [["Lu", "4a", 0.0147, 0.1038, 0.4674], ["Lu", "4a", 0.04, 0.2194, 0.8736], ["W", "4a", 0.0376, 0.4948, 0.3448], ["O", "4a", 0.09, 0.8421, 0.032], ["O", "4a", 0.1778, 0.6381, 0.8182], ["O", "4a", 0.1776, 0.9543, 0.302], ["O", "4a", 0.1975, 0.6412, 0.2345], ["O", "4a", 0.2345, 0.1155, 0.0699], ["O", "4a", 0.2468, 0.5896, 0.4955]], "relaxed_in": "r²SCAN", "starting_structure": "a calculated one from the Alexandria database"}, "ground_state": {"method": "r²SCAN", "program": "our DFT code", "energy_above_hull_meV_per_atom": 25, "magnetic_order": "none"}, "notes_on_the_results": {"notes": ["The remaining notes are on the crystal's structure and ground state.", "The crystal lies 25 meV per atom above another structure of this formula, a measured one (COD 7712111) in space group P2/c.", "The ground state's band edges weren't searched for again with spin–orbit coupling, so its gap with that may be too wide."]}, "run_times": {"this_property": ["Our DFT code, r²SCAN single point with Bader charges (36 atoms, 90 k-points): 39 s on 16 vCPUs (AMD EPYC)."]}}